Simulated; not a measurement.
{"series": "dissociative adsorption, as the cover of the other sites changes (reaction: SnCl₄(g) → SnCl₃* + Cl*; crystal: Ge; face: (001)-2×1; at the two atoms of one dimer (bare Ge and bare Ge))", "what_changes": "the cover of the other sites", "about": "These values are gathered from the members' own records, and the series may have further members that aren't given here. A pair of members is compared in the methods that have both. The methods disagree on it if two put it in opposite orders, each by more than any stated margin, and it's otherwise too close to tell if one is within that margin. Signs are counted likewise. A percentage is null where the mean size is within the margin. Agreement between methods doesn't show that they're right.", "quantities": [{"quantity": "the largest rise on the whole way from the reactants to the products, any desorption included, in eV", "methods_and_checks": ["Plane-wave PAW DFT on slabs in the DFT code, with no zero-point terms. A learned potential proposed the structures, r²SCAN+rVV10 converged them, and any other method is a single point on those. This sort of step missed our check against measurements. Against 3 measured activation energies of hydrides' and HCl's sticking on Si(001) and Ge(001), with zero-point terms added and the lowest of our mechanisms for each, r²SCAN+rVV10 was off by 0.33 eV on average (98% of their mean size), and too low in each. On the same structures the error was 0.26 eV (77%) in HSE06-D3(BJ), 0.21 eV (62%) in rev-vdW-DF2, 0.19 eV (57%) in RPBE. An apparent activation energy of sticking is only a rough measure of the saddle's energy from the gas. RPBE has no dispersion term, so can put a state that dispersion binds, as it does a large adsorbed molecule, far too high. The methods' agreement is therefore also counted without it. A value “on a cluster” is a hybrid's on the slab, corrected to the named method on a cluster that is cut from it, and so isn't independent of that hybrid's."], "members": [{"member": "Cl", "r²SCAN+rVV10": 0.14, "HSE06-D3(BJ)": 0.15, "rev-vdW-DF2": 0.19, "RPBE": 0.55, "ωB97M-V on a cluster": 0.32}, {"member": "H", "note": "No saddle was found.", "r²SCAN+rVV10": 0.0}]}, {"quantity": "the reaction energy, in eV", "methods_and_checks": ["Plane-wave PAW DFT on slabs in the DFT code, with no zero-point terms. A learned potential proposed the structures, r²SCAN+rVV10 converged them, and any other method is a single point on those. This sort of step missed our check against measurements. Against 3 measured activation energies of hydrides' and HCl's sticking on Si(001) and Ge(001), with zero-point terms added and the lowest of our mechanisms for each, r²SCAN+rVV10 was off by 0.33 eV on average (98% of their mean size), and too low in each. On the same structures the error was 0.26 eV (77%) in HSE06-D3(BJ), 0.21 eV (62%) in rev-vdW-DF2, 0.19 eV (57%) in RPBE. An apparent activation energy of sticking is only a rough measure of the saddle's energy from the gas. RPBE has no dispersion term, so can put a state that dispersion binds, as it does a large adsorbed molecule, far too high. The methods' agreement is therefore also counted without it. A value “on a cluster” is a hybrid's on the slab, corrected to the named method on a cluster that is cut from it, and so isn't independent of that hybrid's."], "members": [{"member": "Cl", "note": "In RPBE another of its products lies lower.", "r²SCAN+rVV10": -1.97, "HSE06-D3(BJ)": -2.17, "rev-vdW-DF2": -1.56, "RPBE": -0.22}, {"member": "H", "r²SCAN+rVV10": -2.64, "HSE06-D3(BJ)": -2.91, "rev-vdW-DF2": -2.33, "RPBE": -1.41, "ωB97M-V on a cluster": -2.81}], "agreement": {"margin": 0.03, "all methods but RPBE and ωB97M-V on a cluster": {"on_each_member's_sign": {"agree": 2, "disagree": 0}, "on_each_pair's_order": {"agree": 1, "disagree": 0}}, "all methods": {"on_each_member's_sign": {"agree": 2, "disagree": 0}, "on_each_pair's_order": {"agree": 1, "disagree": 0}}, "HSE06-D3(BJ) against r²SCAN+rVV10": {"on_each_member's_sign": {"agree": 2, "disagree": 0}, "on_each_pair's_order": {"agree": 1, "disagree": 0}, "mean_difference": -0.235, "mean_absolute_difference_as_percent_of_the_mean_size": 10.2, "mean_absolute_difference_in_changes_between_members_as_percent_of_their_mean_size": 10.4}, "rev-vdW-DF2 against r²SCAN+rVV10": {"on_each_member's_sign": {"agree": 2, "disagree": 0}, "on_each_pair's_order": {"agree": 1, "disagree": 0}, "mean_difference": 0.36, "mean_absolute_difference_as_percent_of_the_mean_size": 15.6, "mean_absolute_difference_in_changes_between_members_as_percent_of_their_mean_size": 14.9}, "RPBE against r²SCAN+rVV10": {"on_each_member's_sign": {"agree": 2, "disagree": 0}, "on_each_pair's_order": {"agree": 1, "disagree": 0}, "mean_difference": 1.49, "mean_absolute_difference_as_percent_of_the_mean_size": 64.6, "mean_absolute_difference_in_changes_between_members_as_percent_of_their_mean_size": 77.6}}}]}